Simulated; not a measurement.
{"formula": "CoNi5", "space_group": "Amm2", "property": "magnetic ground state among collinear orders", "method": {"name": "r²SCAN", "program": "dft", "known_error": "On metals of V to Ni other than oxides and halides in our tests, it told rightly whether a magnet has a net moment or is an antiferromagnet in 82 of 96, made strong magnets' net moments 14% too large on average, and gave moments to 13 of 22 that have no magnetic order. Its competing phases and elements may have used any of our builds. Put on one zero, their energies agreed within 0.13 meV per atom in nine of ten, but about one magnetic run in fifty ended in another state."}, "notes": ["The moments are spins alone, and a site's is that within a sphere whose radius is about 0.4 of its atom's shortest bond.", "A label such as Ni1 counts that element's sites, in the structure's order.", "Moments that are too large can reverse the polarisation's sign, as they do in iron.", "r²SCAN puts the magnetic metals Cr, Fe and Co too low in energy beside many of their compounds, so one that has been made can seem unstable, most of all where that element is among its competing phases.", "In our tests r²SCAN made most magnetic metals' net moments too large, a few by over half. A weak moment can be several times too large, and even a large one may not be real."], "caution": "Some of these results are doubtful; see the notes after them.", "values": {"magnetic_order": "ferromagnetic", "kind_of_order_is_decided_in_this_method": true, "net_moment_μB_per_formula_unit": 5.44, "magnetisation_T": 1.0, "site_moments_μB": {"Co": 2.06, "Ni1": 0.75, "Ni2": 0.74, "Ni3": 0.78, "Ni4": 0.8, "Ni5": 0.78}, "spin_polarisation_at_fermi_level_percent": -78, "list_of_orders": [{"order": "parallel spins", "energy_meV_per_magnetic_atom": 0}, {"order": "spins opposed in none of the Co–Co pairs at 2.45 Å, none of the Ni1–Ni4 pairs at 2.45 Å and all of the Ni3–Ni5 pairs at 2.46 Å", "energy_meV_per_magnetic_atom": 32}, {"order": "spins opposed in none of the Co–Co pairs at 2.45 Å, half of the Ni1–Ni4 pairs at 2.45 Å and none of the Ni3–Ni5 pairs at 2.46 Å (0.6 μB on Ni)", "energy_meV_per_magnetic_atom": 70}, {"order": "spins opposed in all of the Co–Co pairs at 2.45 Å and half of the Ni3–Ni5 pairs at 2.46 Å (0.2 to 0.7 μB on only 4/5 of the Ni)", "energy_meV_per_magnetic_atom": 115}]}, "structure": {"cell": {"a": 4.031, "b": 2.447, "c": 12.821}, "sites": [["Co", "2a", 0, 0, 0], ["Ni", "2a", 0, 0, 0.3334], ["Ni", "2a", 0, 0, 0.6655], ["Ni", "2b", 0.5, 0, 0.1089], ["Ni", "2b", 0.5, 0, 0.4416], ["Ni", "2b", 0.5, 0, 0.7749]], "relaxed_in": "r²SCAN", "starting_structure": "a calculated one from the Alexandria database"}, "ground_state": {"method": "r²SCAN", "program": "dft", "energy_above_hull_meV_per_atom": 36}, "notes_on_the_results": {"notes": ["By their coarse meshes of k-points, the list's energies can be several meV off.", "The polarisation is averaged over about 0.1 eV, and is negative since it favours the minority spin.", "Another structure of this formula, one from Alexandria in space group P4/mmm, lies 30 meV per atom below the crystal.", "This is the lowest state found from 48 collinear starts. The list's distances and energies, per Co or Ni atom, are from rougher runs with fewer k-points, on the structure relaxed from parallel spins. With the two compared states relaxed and with the full k-points, the best other state lies 29 meV per Co or Ni atom higher. The list leaves out the state without moments, which lies at +223."]}}